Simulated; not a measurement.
{"formula": "Nb2Se2S", "space_group": "P2_1/m", "property": "band gap", "method": {"name": "HSE06, without phonons or spin–orbit coupling", "program": "dft", "known_error": "In our tests HSE06 closed several narrow gaps, of up to 0.3 eV, and an optical one of 0.75 eV. A zero can also be false where the real crystal has a lower symmetry."}, "notes": ["The calculation keeps the crystal's symmetry, so it could miss a gap that needs orbitals or charges to order, or atoms to pair."], "values": {"band_gap_eV": 0.0}, "structure": {"cell": {"a": 6.5, "b": 3.446, "c": 9.177, "beta": 104.91}, "sites": [["Nb", "2e", 0.1197, 0.25, 0.1367], ["Nb", "2e", 0.3251, 0.25, 0.5085], ["Se", "2e", 0.7263, 0.25, 0.0131], ["Se", "2e", 0.9706, 0.25, 0.6572], ["S", "2e", 0.5113, 0.25, 0.3082]], "relaxed_in": "r²SCAN", "starting_structure": "a calculated one, made by putting other elements into a structure from the Materials Project or the Crystallography Open Database and relaxing it with the learned potential PET-OMat"}, "ground_state": {"method": "r²SCAN", "program": "dft", "energy_above_hull_meV_per_atom": 38, "band_gap_eV": 0.0, "magnetic_order": "none"}, "run_times": {"this_property": ["HSE06 single point with band energies (10 atoms, 80 k-points, bands at 10 k-points): 31 s on 16 vCPUs (AMD EPYC).", "HSE06 single point (10 atoms, 80 k-points): 25 s on 16 vCPUs (AMD EPYC).", "Together these used 15 vCPU-minutes."]}}